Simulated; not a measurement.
{"formula": "Sr3Au4Sb2", "space_group": "C2/m", "property": "orbital make-up of the electronic states", "method": {"name": "r²SCAN+rVV10, with Löwdin's projections of the states", "program": "our DFT code", "known_error": "In our tests on 61 crystals, our DFT code and VASP agreed within 0.05 eV on a centre and 1 point on a share nine times in ten, but another choice of orbitals often changes a share by 10 to 60% of itself, and typically moves a centre by 0.1 eV, or by 0.3 for an early metal's d and 0.7 for a metal's p."}, "notes": ["Our DFT code projects the states on free atoms' orbitals, made orthogonal by Löwdin's method, and our own script averages over energy, so counts and shares are approximate.", "A shell's centre is the mean energy of the middle 80% of its filled states, over all its element's atoms, and its marks are the means around their 10% and 90% points. Its count includes its share of the bonds, so a formally empty shell has one too.", "Energies are from the Fermi level, and states are counted down to −12 eV, or −17 for Sb 5s and Sb 5p. A shell may have gaps between its marks, so its centre is a mean and needn't be a level. Weight in a distant band can pull a mark far out, and the centre too.", "Densities of states are of both spins, and are converged to about 5%, except beside narrow peaks and in dips. Those at the Fermi level are averaged over about 0.1 eV, so beside a steep edge they take in its tail.", "The rest of the states lies in shells that aren't named, such as most elements' outer s, or in no orbital, as between the atoms. Most metals' empty p shells aren't projected on, so their neighbours' counts and shares take in part of that weight.", "The empty d shell of Sr is projected on for the shares, and not for the counts.", "The d shell of Sr is wide enough to take in part of the neighbours' states, so its weight at the Fermi level can be too high.", "These states are calculated without spin–orbit coupling, which would split Au 5d and Sb 5p."], "structure": {"cell": {"a": 11.693, "b": 4.676, "c": 9.249, "beta": 108.3}, "sites": [["Sr", "2a", 0, 0, 0], ["Sr", "4i", 0.337, 0, 0.3307], ["Au", "4i", 0.0552, 0, 0.3901], ["Au", "4i", 0.2776, 0, 0.9434], ["Sb", "4i", 0.3884, 0, 0.7201]], "relaxed_in": "r²SCAN+rVV10", "starting_structure": "a calculated one from the Alexandria database"}, "values": {"filled_shells": {"Au 5d": {"electrons_per_atom": 9.8, "centre_eV": -4.36, "lower_mark_eV": -5.5, "upper_mark_eV": -3.0}, "Sb 5s": {"electrons_per_atom": 1.8, "centre_eV": -9.29, "lower_mark_eV": -10.1, "upper_mark_eV": -3.4}, "Sb 5p": {"electrons_per_atom": 4.4, "centre_eV": -2.41, "lower_mark_eV": -5.4, "upper_mark_eV": -0.6}}, "states_at_the_fermi_level_per_eV_per_atom": 0.23, "mean_states_per_eV_per_atom_in_ranges_from_the_fermi_level": {"−1.5 to 0 eV": 0.53, "−0.3 to 0 eV": 0.27, "0 to 0.3 eV": 0.18, "0 to 1.5 eV": 0.25}, "shares_at_the_fermi_level_percent": {"Sb 5p": 34, "Sr 4d": 28, "Au 5d": 15, "Sb 5s": 1, "the rest": 22}, "states_at_the_fermi_level_per_eV_per_atom_of_its_element": {"Sr 4d": 0.19, "Au 5d": 0.075, "Sb 5s": 0.014, "Sb 5p": 0.35}}, "ground_state": {"method": "r²SCAN+rVV10", "program": "our DFT code", "energy_above_hull_meV_per_atom": 33, "magnetic_order": "none"}, "notes_on_the_results": {"notes": ["Within 1.5 eV of the Fermi level the density of states, per eV and atom and averaged over about 0.1 eV, is highest (0.73) at −0.70 eV. It stays above half of that from −1.78 to −0.48 eV, which reaches beyond those 1.5 eV. Within 1.5 eV of the Fermi level it is lowest (0.16) at +0.30 eV."]}, "run_times": {"this_property": ["Our DFT code, r²SCAN+rVV10 single point with density of states, 2 runs (9 atoms, 256 k-points, 1,800-point k-mesh for the density of states): 56 to 61 s each on 16 vCPUs (AMD EPYC).", "Of these, the runs added for the analysis of the shells (methods run: r²SCAN+rVV10) used 16 vCPU-minutes.", "Of these, the runs added for the analysis of the Fermi level (methods run: r²SCAN+rVV10) used 15 vCPU-minutes.", "A calculation may also rest on runs that weren't added for it."]}}